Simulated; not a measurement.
{"formula": "Ba2Y(BO3)2Cl", "space_group": "P2_1/m", "property": "electronic permittivity and Born charges", "method": {"name": "HSE06 perturbation theory, with the ions held, on the structure from r²SCAN", "program": "dft", "known_error": "In our tests of HSE06 on 19 crystals without moments, the electronic permittivity was typically 2% from the measured one, and at worst 35% too low."}, "notes": ["The indices and the reflectance, at normal incidence, hold well below the gap and above the vibrations, and the polarisability is by Clausius and Mossotti's relation. A single permittivity is a mean over directions, and the single index and the reflectance follow from the mean electronic permittivity. The principal indices are listed lowest first, and the birefringence is their spread.", "Tensors have x along a and y in the plane of a and b, and a Born tensor is that of the atom at its site's listed position, with a row for each direction of the field. An element's sites are numbered in the structure's order.", "The structure's stability wasn't tested in HSE06.", "The remaining notes are on the crystal's structure and ground state.", "The gap in r²SCAN is typically 20 to 30% too narrow, by our tests."], "values": {"electronic_permittivity": 3.01, "refractive_index": 1.74, "principal_refractive_indices": [1.681, 1.758, 1.766], "birefringence": 0.086, "reflectance_below_the_gap": 0.072, "electronic_polarisability_Å3_per_formula_unit": 18.4, "electronic_permittivity_tensor": [[3.06, 0, -0.12], [0, 3.09, 0], [-0.12, 0, 2.88]], "born_charges_e": [{"site": "Ba1", "mean": 2.67, "tensor": [[2.87, 0, -0.11], [0, 2.71, 0], [-0.17, 0, 2.44]]}, {"site": "Ba2", "mean": 2.66, "tensor": [[2.45, 0, -0.33], [0, 2.69, 0], [-0.27, 0, 2.84]]}, {"site": "Y", "mean": 3.86, "tensor": [[3.98, 0, -0.04], [0, 3.75, 0], [0.13, 0, 3.85]]}, {"site": "B1", "mean": 2.08, "tensor": [[1.91, 0, -1.09], [0, 2.9, 0], [-1.2, 0, 1.44]]}, {"site": "B2", "mean": 2.05, "tensor": [[2.92, 0, -0.39], [0, 2.7, 0], [-0.5, 0, 0.54]]}, {"site": "O1", "mean": -1.98, "tensor": [[-2.17, 0, 0.58], [0, -1.67, 0], [0.62, 0, -2.11]]}, {"site": "O2", "mean": -1.97, "tensor": [[-3.1, 0, 0.16], [0, -1.6, 0], [0.25, 0, -1.21]]}, {"site": "O3", "mean": -2.04, "tensor": [[-1.6, -0.2, 0.37], [-0.18, -2.61, 0.47], [0.36, 0.41, -1.91]]}, {"site": "O4", "mean": -2.0, "tensor": [[-2.09, 0.22, 0.24], [0.22, -2.46, -0.33], [0.23, -0.29, -1.44]]}, {"site": "Cl", "mean": -1.3, "tensor": [[-1.48, 0, -0.01], [0, -1.34, 0], [-0.04, 0, -1.08]]}]}, "structure": {"cell": {"a": 6.436, "b": 5.308, "c": 11.31, "beta": 96.08}, "sites": [["Ba", "2e", 0.0923, 0.25, 0.2061], ["Ba", "2e", 0.3428, 0.25, 0.5751], ["Y", "2e", 0.3471, 0.25, 0.9131], ["B", "2e", 0.6237, 0.25, 0.2746], ["B", "2e", 0.7895, 0.25, 0.9269], ["O", "2e", 0.4758, 0.25, 0.3535], ["O", "2e", 0.9924, 0.25, 0.9059], ["O", "4f", 0.2913, 0.5278, 0.7624], ["O", "4f", 0.3247, 0.5303, 0.0656], ["Cl", "2e", 0.8509, 0.25, 0.5862]], "relaxed_in": "r²SCAN", "starting_structure": "a calculated one from the Materials Project"}, "ground_state": {"method": "r²SCAN", "program": "dft", "energy_above_hull_meV_per_atom": 0, "magnetic_order": "none"}, "run_times": {"this_property": ["HSE06 single point (24 atoms, 8 k-points): 10 s on 16 vCPUs (AMD EPYC).", "HSE06 DFPT permittivity and Born charges with their ground state (24 atoms, 8 k-points, further k-points of its own for the field's response): 81 s on 16 vCPUs (AMD EPYC).", "Together these used 24 vCPU-minutes."]}}